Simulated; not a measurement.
{"formula": "Ni3Cu3Zn2", "space_group": "Pmmm", "property": "Bader charges", "method": {"name": "r²SCAN, with Bader's analysis of the density", "program": "our DFT code", "known_error": "In our tests on over 100 crystals, our DFT code's and VASP's mean charges of an element differed by 0.01 e in the median, and by about 0.3 e at most, in perchlorates, where our DFT code's match a calculation with all the electrons."}, "notes": ["A Bader charge is not an oxidation state: in a salt it's usually smaller, and in an alloy it also counts how the atoms share the space.", "Our own script averages the atoms' charges, and gives any maximum of the density on a bond between two like atoms of a non-metal or metalloid to those atoms.", "Electrons between the atoms, as in an electride, count as an atom's unless the density has a maximum there."], "values": {"mean_charges_e": {"Ni": -0.15, "Cu": -0.04, "Zn": 0.29}, "mean_basin_volumes_Å3": {"Ni": 11.6, "Cu": 11.4, "Zn": 10.9}}, "structure": {"cell": {"a": 3.583, "b": 3.66, "c": 6.93}, "sites": [["Ni", "1a", 0, 0, 0], ["Ni", "1c", 0, 0, 0.5], ["Ni", "1f", 0.5, 0.5, 0], ["Cu", "1h", 0.5, 0.5, 0.5], ["Cu", "2r", 0, 0.5, 0.2477], ["Zn", "2s", 0.5, 0, 0.2455]], "relaxed_in": "r²SCAN", "starting_structure": "a calculated one from the Alexandria database"}, "ground_state": {"method": "r²SCAN", "program": "our DFT code", "energy_above_hull_meV_per_atom": 14, "magnetic_order": "none"}, "run_times": {"this_property": ["Our DFT code, r²SCAN single point with Bader charges (8 atoms, 968 k-points): 61 s on 4 vCPUs (AMD EPYC)."]}}